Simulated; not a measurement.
{"formula": "MnVF6", "space_group": "P-1", "property": "magnetic ordering temperature, exchange couplings and magnons", "method": {"name": "r²SCAN+U (U = 1.7 eV on Mn and 1 eV on V) fit to collinear orders' energies, with a classical Monte Carlo", "program": "The DFT code and UppASD 6.0.2", "known_error": "On oxides and fluorides with a U it was mostly too low, and came within a quarter of the measured ordering temperature for 7 of 9 in our first test but only 1 of 11 in a second, where it gave 0.1 to 2 times the measured one, and it was far too high for a ferromagnetic iodide."}, "notes": ["The couplings are from the energies of collinear orders, with the relaxed crystal held. 32 runs were made, in cells of up to 32 atoms. The k-meshes have 24 to 100 points.", "The magnons are from linear spin-wave theory without anisotropy.", "The Curie–Weiss temperature is much rougher than an ordering temperature, and can have the wrong sign where couplings compete.", "A coupling's neighbours are the number of such pairs that an atom of its first site has, on average.", "With a U the couplings and magnons may still be too strong. Classical spins order too low, which can hide that in the temperature.", "The remaining notes are on the crystal's structure and ground state.", "The crystal's structure is within 0.1 Å of space group R-3.", "In our tests on five chlorides and bromides, the gap in r²SCAN with a U was up to 1.5 eV too narrow. We have tested no fluoride, whose gap may be several eV too narrow.", "r²SCAN+U can choose the wrong magnetic order, or give one to a crystal that really has none."], "caution": "Some of these results are doubtful; see the notes after them.", "values": {"neel_temperature_K": 45, "mean_field_temperature_K": 69, "curie_weiss_temperature_K": 14, "model_keeps_the_order": true, "magnon_bandwidth_meV": 43, "fastest_magnon_speed_km_per_s": 1.8, "slowest_magnon_speed_km_per_s": 0.92, "mean_spins_with_what_they_induce_μB": {"Mn": 5.0, "V": 1.0}, "chief_couplings": [{"pair": "Mn–V", "distance_Å": 3.75, "neighbours": 2, "spins": "parallel", "J_meV": 4.97}, {"pair": "Mn–V", "distance_Å": 3.75, "neighbours": 2, "spins": "opposed", "J_meV": -1.26}, {"pair": "Mn–V", "distance_Å": 3.77, "neighbours": 2, "spins": "parallel", "J_meV": 3.14}, {"pair": "Mn–Mn", "distance_Å": 5.12, "neighbours": 2, "spins": "parallel", "J_meV": -0.48}, {"pair": "Mn–Mn", "distance_Å": 5.51, "neighbours": 2, "spins": "parallel", "J_meV": -0.38}, {"pair": "V–V", "distance_Å": 5.51, "neighbours": 2, "spins": "parallel", "J_meV": -0.2}]}, "structure": {"cell": {"a": 5.118, "b": 5.134, "c": 5.472, "alpha": 62.54, "beta": 62.11, "gamma": 60.4}, "sites": [["Mn", "1a", 0, 0, 0], ["V", "1h", 0.5, 0.5, 0.5], ["F", "2i", 0.1451, 0.733, 0.7368], ["F", "2i", 0.2704, 0.6183, 0.2642], ["F", "2i", 0.3885, 0.1507, 0.7319]], "relaxed_in": "r²SCAN+U (U = 1.7 eV on Mn and 1 eV on V)", "starting_structure": "a calculated one from the Alexandria database"}, "ground_state": {"method": "r²SCAN+U", "program": "dft", "energy_above_hull_meV_per_atom": 0, "magnetic_order": "antiferromagnetic"}, "notes_on_the_results": {"notes": ["They are fitted to E = −Σ J e·e over pairs of unit vectors, so a positive J favours parallel spins. There are 16 couplings, out to 6.3 Å, which take in those of longer bonds. Of the couplings, 10 are too small to tell from none, and taken as none. The fit misses the energies by 0.13 meV per spin, where those energies span 19 meV per spin. With only 7 of the couplings it misses by 0.22, so the others may be standing in for something else, and the results are rough.", "All of one atom's couplings add up to: Mn +17.0, V +18.4 meV. In such a sum each counts as positive where it favours this order. In the model, parallel spins lie 2.5 meV per spin above this order, with the structure held.", "In the model this order is stable against every small turn, so no spiral, canting or other order lies lower.", "With the same couplings, quantum spins that all had one S would have mean-field and Curie–Weiss temperatures (S + 1)/S times as large as these classical ones. But the model's moments differ in size, and if the real spins do too, no such factor holds."]}, "run_times": {"this_property": ["r²SCAN+U single point, 30 runs (spin-polarised): from 6 s (16 atoms, 48 k-points) to 48 s (32 atoms, 24 k-points) on 16 vCPUs, summing to 8.2 min.", "r²SCAN+U single point, 2 runs (8 atoms, 100 k-points, spin-polarised): 22 to 23 s each on 4 vCPUs (Intel Xeon).", "UppASD, classical Heisenberg Monte Carlo temperature scan with the model's ground state and spin waves (4 spins and 18 couplings per cell, supercells of some thousands of spins): 28 s on 16 vCPUs (AMD EPYC).", "Together these used 2.4 vCPU-hours."]}}